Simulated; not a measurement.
{"formula": "Bi2ZnCrO6", "space_group": "P1", "property": "Bader charges", "method": {"name": "r²SCAN+U (U = 1 eV on Cr), with Bader's analysis of the density", "program": "our DFT code", "known_error": "In our tests on over 100 crystals, our DFT code's and VASP's mean charges of an element differed by 0.01 e in the median, and by about 0.3 e at most, in perchlorates, where our DFT code's match a calculation with all the electrons."}, "notes": ["Sites are numbered by element in the order of the structure's list, and are given only where an element's atoms differ by 0.05 e or more.", "A Bader charge is not an oxidation state: in a salt it's usually smaller, and in an alloy it also counts how the atoms share the space.", "Our own script averages the atoms' charges, and gives any maximum of the density on a bond between two like atoms of a non-metal or metalloid to those atoms.", "The values leave out spin–orbit coupling.", "The remaining notes are on the crystal's structure and ground state.", "r²SCAN+U can choose the wrong magnetic order, or give one to a crystal that really has none.", "With a U, an order of the d orbitals can distort a crystal far more than it really does."], "caution": "The crystal's structure or ground state is in some doubt; see the notes after the results.", "structure": {"cell": {"a": 5.391, "b": 5.468, "c": 5.691, "alpha": 117.17, "beta": 117.55, "gamma": 90.11}, "sites": [["Bi", "1a", 0, 0, 0], ["Bi", "1a", 0.4728, 0.501, 0.971], ["Zn", "1a", 0.723, 0.1921, 0.4595], ["Cr", "1a", 0.1701, 0.6426, 0.3863], ["O", "1a", 0.3279, 0.8287, 0.7936], ["O", "1a", 0.3781, 0.3447, 0.389], ["O", "1a", 0.4111, 0.8259, 0.3299], ["O", "1a", 0.8534, 0.3712, 0.2764], ["O", "1a", 0.8893, 0.8638, 0.2877], ["O", "1a", 0.9951, 0.3651, 0.8997]], "relaxed_in": "r²SCAN+U (U = 1 eV on Cr)", "starting_structure": "a calculated one from the Alexandria database"}, "values": {"mean_charges_e": {"Bi": 1.94, "Zn": 1.36, "Cr": 2.04, "O": -1.21}, "charges_of_unlike_sites_e": {"O1": -1.13, "O2": -1.23, "O3": -1.19, "O4": -1.21, "O5": -1.24, "O6": -1.28}, "mean_basin_volumes_Å3": {"Bi": 18.4, "Zn": 9.3, "Cr": 7.0, "O": 12.4}}, "ground_state": {"method": "r²SCAN+U", "program": "our DFT code", "energy_above_hull_meV_per_atom": 86, "magnetic_order": "ferromagnetic"}, "notes_on_the_results": {"notes": ["The remaining notes are on the crystal's structure and ground state.", "The crystal's relaxation began in space group R3 with 10 atoms in the primitive cell, and didn't keep that symmetry.", "In our tests on oxides of tetravalent or pentavalent Cr, so narrow a gap in r²SCAN with a U was typically a quarter of HSE06's. So it may be several times too narrow, though the only one that we could set against measurement was too wide."]}, "run_times": {"this_property": ["Our DFT code, r²SCAN+U single point with Bader charges (20 atoms, 392 k-points, spin-polarised): 3.5 min on 16 vCPUs (AMD EPYC)."]}}